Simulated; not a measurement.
{"formula": "C8H10N4Se2", "space_group": "C2/c", "property": "refractive index and optical absorption", "method": {"name": "r²SCAN+rVV10 by independent particles, moved to HSE06's gap, without excitons, local fields, phonons or spin–orbit coupling", "program": "dft", "known_error": "In our tests on three crystals of molecules or rare-gas atoms the refractive index was 6 to 9% too high, partly because their relaxed cells are denser than the measured ones."}, "notes": ["Local fields, which are strong in a molecule or a molecular ion, would lower the index most along its bonds, and can halve the birefringence.", "The onsets rest on HSE06's gap, which is too narrow in such crystals, and leave out excitons, which lower a real edge and so take back much of that error, or reverse it. In our two tests, that gap lay 0.3 and 0.4 eV above the measured edge of absorption.", "The remaining notes are on the crystal's structure and ground state.", "In a crystal of molecules, the gap in r²SCAN+rVV10 was typically 35 to 45% narrower than by G₀W₀ in our tests."], "values": {"refractive_index_at_long_wavelengths": 1.9, "electronic_permittivity": 3.62, "refractive_index_at_589_nm": 1.99, "refractive_index_at_589_nm_by_polarisation": {"at 40° from a": 1.87, "along b": 2.01, "at 48° from c": 2.08}, "birefringence_at_long_wavelengths": 0.115, "birefringence_at_589_nm": 0.203, "abbe_number": 11, "onset_of_direct_absorption_at_1_per_μm_eV": 2.97, "onset_above_band_gap_eV": 0.0, "onset_of_direct_absorption_at_10_per_μm_eV": 3.28, "direct_absorption_at_589_nm_per_μm": 0, "efficiency_of_an_ideal_solar_cell_0.5_μm_thick_by_direct_absorption_percent": 4.8}, "structure": {"cell": {"a": 12.099, "b": 7.475, "c": 11.285, "beta": 98.14}, "sites": [["C", "8f", 0.0969, 0.2048, 0.0495], ["C", "8f", 0.1264, 0.3349, 0.85], ["C", "8f", 0.1433, 0.479, 0.5022], ["C", "8f", 0.1601, 0.3915, 0.3987], ["H", "8f", 0.0102, 0.1625, 0.026], ["H", "8f", 0.152, 0.091, 0.0425], ["H", "8f", 0.1438, 0.4368, 0.5938], ["H", "8f", 0.1089, 0.2575, 0.1404], ["H", "8f", 0.1791, 0.2518, 0.3877], ["N", "8f", 0.1224, 0.3469, 0.9702], ["N", "8f", 0.1489, 0.4924, 0.8045], ["Se", "8f", 0.1003, 0.1233, 0.7606]], "relaxed_in": "r²SCAN+rVV10", "starting_structure": "a measured one from the Crystallography Open Database"}, "ground_state": {"method": "r²SCAN+rVV10", "program": "dft", "energy_above_hull_meV_per_atom": 223, "magnetic_order": "none"}, "notes_on_the_results": {"notes": ["Every transition is moved up by 0.73 eV, which makes the least direct gap 2.97 eV, as in HSE06. That is also its band gap.", "The transition across r²SCAN+rVV10's least direct gap, at Γ, is weak: its Kane energy 2|p|²/m is 0.68 eV, as a mean over polarisations. The first transition at that point whose mean Kane energy is 1 eV or more lies 1.74 eV higher.", "Some polarisation reaches 1 per μm at 2.97 eV, and at 3.99 eV all of them do, a spread of 1.02 eV. The first polarisation lies at 47° from c and the last at 22° from c, 70° apart.", "Up to 10 eV, the mean ε₂, smoothed by 0.1 eV, has 5 peaks, of which the lowest in energy and the most prominent are 1.7 at 3.4 eV, 3.3 at 4.1 eV, 4.3 at 6.6 eV and 3.2 at 8.2 eV.", "Sunlight (AM1.5G) offers 2.0 mA/cm² above the band gap of 2.97 eV, of which a film 500 nm thick on a mirror, with no reflection at its front, absorbs 2.0. With only the radiative loss of a perfect absorber with that gap, a film's efficiency would be 4.8%.", "The remaining notes are on the crystal's structure and ground state.", "Its volume ends 6% smaller than in the measured structure from which it began. The calculation leaves out thermal and zero-point expansion."]}, "run_times": {"this_property": ["HSE06 single point with band energies (48 atoms, 18 k-points, bands at 4 k-points): 32 s on 16 vCPUs (AMD EPYC).", "r²SCAN+rVV10 single point with independent-particle optics (48 atoms, 36 k-points, 214 bands, k·p interpolation between the k-points): 31 s on 16 vCPUs (AMD EPYC).", "r²SCAN+rVV10 single point with independent-particle optics (48 atoms, 36 k-points, 1 k-point for the optics, 63 empty bands): 23 s on 16 vCPUs (AMD EPYC).", "Together these used 23 vCPU-minutes."]}}